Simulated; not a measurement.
{"formula": "Cu3AuS2", "space_group": "P1", "property": "Seebeck coefficient against doping and temperature", "of": {"carriers": "electrons"}, "method": {"name": "Boltzmann equation at a constant relaxation time, on HSE06's bands with spin–orbit coupling, as our own script fitted them to its levels and r²SCAN's", "program": "The DFT code and BoltzTraP2 26.3.1", "known_error": "In our tests on 16 doped crystals with gaps under 1 eV in r²SCAN, it missed 66 measured coefficients by 20 μV/K in the median, and nine in ten by under 70."}, "notes": ["BoltzTraP2 interpolated the bands from 717 k-points that symmetry leaves distinct, and misses further points near the edges by about 1 meV.", "Each mass is that of one parabolic band with as many electrons and the same conductivity or Seebeck coefficient.", "The values without an axis are for grains of all orientations side by side. In so low a symmetry the axes are the conductivity's principal ones, which are found anew at each doping and temperature.", "While one sign of carrier conducts, the coefficient depends on how the relaxation time changes with energy, and not on its length. The second set of values has scattering in proportion to the density of states, which in doped crystals missed measurements by more, nearly always falling short, and sometimes had the wrong sign.", "Doping only moves the Fermi level in the static crystal's bands, which is crude at 10²¹ per cm³. Phonon drag and polarons are left out, and whether the crystal can be so doped or so heated isn't calculated.", "The remaining notes are on the crystal's structure and ground state.", "r²SCAN puts Cu's and Ag's filled d levels too high, so such a compound's gap is typically 0.6 to 1.1 eV too narrow, and can close."], "caution": "Some of these results are doubtful; see the notes after them.", "structure": {"cell": {"a": 4.015, "b": 4.547, "c": 5.902, "alpha": 86.36, "beta": 88.67, "gamma": 77.95}, "sites": [["Cu", "1a", 0, 0, 0], ["Cu", "1a", 0.2867, 0.4772, 0.5858], ["Cu", "1a", 0.5649, 0.4271, 0.1937], ["Au", "1a", 0.7389, 0.9255, 0.5813], ["S", "1a", 0.4462, 0.1893, 0.8871], ["S", "1a", 0.992, 0.6392, 0.2781]], "relaxed_in": "r²SCAN", "starting_structure": "a calculated one from the Alexandria database"}, "values": {"net_doping_per_cm3": [1e+18, 1e+19, 1e+20, 1e+21], "seebeck_coefficient_microvolt_per_K": {"300 K": [-429, -238, -101, -25], "600 K": [-540, -345, -169, -49], "900 K": [-598, -404, -217, -72]}, "seebeck_coefficient_with_scattering_by_density_of_states_microvolt_per_K": {"300 K": [-372, -182, -52, -10], "600 K": [-468, -273, -112, -21], "900 K": [-526, -334, -157, -34]}, "seebeck_coefficient_by_axis_microvolt_per_K": {"best conducting": {"300 K": [-424, -233, -99, -26], "600 K": [-536, -341, -170, -51], "900 K": [-601, -406, -220, -76]}, "second": {"300 K": [-430, -239, -94, -24], "600 K": [-533, -337, -157, -49], "900 K": [-582, -390, -202, -74]}, "third": {"300 K": [-462, -271, -128, -22], "600 K": [-582, -385, -198, -41], "900 K": [-629, -437, -242, -57]}}, "conductivity_over_relaxation_time_1e18_per_ohm_m_s": {"300 K": [0.066, 0.66, 6.5, 59], "600 K": [0.065, 0.65, 6.5, 58], "900 K": [0.065, 0.64, 6.4, 57]}, "conductivity_over_relaxation_time_by_axis_1e18_per_ohm_m_s": {"best conducting": {"300 K": [0.11, 1.1, 9.9, 94], "600 K": [0.1, 0.99, 9.8, 93], "900 K": [0.098, 0.97, 9.7, 92]}, "second": {"300 K": [0.076, 0.76, 7.3, 53], "600 K": [0.074, 0.73, 7.0, 53], "900 K": [0.069, 0.69, 6.6, 52]}, "third": {"300 K": [0.016, 0.17, 2.3, 30], "600 K": [0.022, 0.23, 2.6, 29], "900 K": [0.026, 0.27, 2.8, 28]}}, "undoped_seebeck_coefficient_microvolt_per_K": {"600 K": -154, "900 K": -167}, "undoped_seebeck_coefficient_with_scattering_by_density_of_states_microvolt_per_K": {"600 K": -115, "900 K": -117}, "undoped_seebeck_coefficient_by_axis_microvolt_per_K": {"best conducting": {"600 K": 124, "900 K": -20}, "second": {"600 K": -656, "900 K": -449}, "third": {"600 K": 126, "900 K": -3}}, "undoped_conductivity_over_relaxation_time_1e18_per_ohm_m_s": {"600 K": 8.6e-05, "900 K": 0.006}, "undoped_conductivity_over_relaxation_time_by_axis_1e18_per_ohm_m_s": {"best conducting": {"600 K": 0.00013, "900 K": 0.0087}, "second": {"600 K": 9.2e-05, "900 K": 0.0063}, "third": {"600 K": 4e-05, "900 K": 0.003}}, "undoped_carriers_of_each_sign_per_cm3": {"600 K": 750000000000000.0, "900 K": 5.5e+16}, "fermi_level_above_the_conduction_band_bottom_eV": {"300 K": [-0.06, 0.0, 0.12, 0.45], "600 K": [-0.18, -0.06, 0.09, 0.44], "900 K": [-0.33, -0.15, 0.05, 0.43]}, "conductivity_mass_in_electron_masses": {"300 K": [0.43, 0.43, 0.43, 0.48], "600 K": [0.43, 0.43, 0.44, 0.48], "900 K": [0.44, 0.44, 0.44, 0.49]}, "seebeck_mass_in_electron_masses": {"300 K": [0.61, 0.62, 0.78, 0.82], "600 K": [0.72, 0.73, 0.79, 0.83], "900 K": [0.77, 0.77, 0.8, 0.83]}, "highest_power_factor_over_relaxation_time_1e10_W_per_m_K2_s": {"300 K": 6.8, "600 K": 20, "900 K": 36}, "doping_at_that_power_factor_per_cm3": {"300 K": 1e+20, "600 K": 2e+20, "900 K": 3e+20}, "seebeck_coefficient_at_that_power_factor_microvolt_per_K": {"300 K": -86, "600 K": -125, "900 K": -135}, "with_a_coefficient_of_at_least_100_microvolt_per_K": {"highest_power_factor_over_relaxation_time_1e10_W_per_m_K2_s": {"300 K": 6.6}, "doping_at_that_power_factor_per_cm3": {"300 K": 1e+20}, "seebeck_coefficient_at_that_power_factor_microvolt_per_K": {"300 K": -101}}, "gap_of_these_bands_eV": 1.12}, "ground_state": {"method": "r²SCAN", "program": "dft", "energy_above_hull_meV_per_atom": 48, "magnetic_order": "none"}, "notes_on_the_results": {"notes": ["The bands are r²SCAN's, corrected by a fit to HSE06's own levels at 64 k-points. Near the edges the fit misses a point that is left out of it by about 6 meV, on average.", "The bands have a gap of 1.12 eV, against a gap of 0.50 eV in r²SCAN with spin–orbit coupling.", "Within 0.3 eV of their bottom, the conduction bands have minima at the zone-boundary point k = (0.5, 0.5, 0) (one valley), at a point near k = (0.02, 0, 0.07) (2 valleys, in one spin–orbit branch, 0.10 eV higher) and at Γ (one valley, in one spin–orbit branch, 0.12 eV higher). Here k is in the reciprocal axes of the conventional cell. Valleys with a barrier of under 15 meV between them count as one. Where the coupling parts the spins, a valley that is named for a point may lie beside it.", "The undoped values hang on the gap, and the coefficient above all on the assumption that electrons and holes have the same relaxation time. At 600 and 900 K they hold only for a perfect crystal, since a real one's defects can outnumber so few carriers. At 600 K the coefficient can be tens of μV/K off, since the sums count no state over 18 kT from the Fermi level. At 300 K the gap is too wide for the sums to give them.", "The highest power factor is sought among the dopings of 10¹⁷ to 10²¹ per cm³ that give the coefficient the carriers' own sign, and leave the Fermi level within 0.5 eV of the gap. At 300 K its coefficient is under 100 μV/K in size, so the carriers' own conduction of heat would leave a poor thermoelectric."]}, "run_times": {"this_property": ["r²SCAN+SOC single point with band energies, 9 runs (6 atoms, 168 k-points): from 18 s (bands at 22 k-points) to 55 s (bands at 9 k-points) on 16 vCPUs (Intel Xeon), summing to 5.6 min.", "Gaussian-process model of a hybrid's correction to the bands, 3 runs: 3 s each on 4 vCPUs (AMD EPYC), summing to 9 s.", "HSE06+SOC single point with band energies, 2 runs (6 atoms, 40 k-points, light settings): 67 s (bands at 19 k-points) and 99 s (bands at 23 k-points) on 16 vCPUs (Intel Xeon).", "BoltzTraP2, band interpolation and Boltzmann transport (6 atoms, 10 bands, 717 irreducible k-points): 18 s on 4 vCPUs (AMD EPYC).", "BoltzTraP2, band interpolation and search for valleys (6 atoms, 10 bands, 717 irreducible k-points): 14 s on 4 vCPUs (AMD EPYC).", "Together these used 2.3 vCPU-hours."]}}